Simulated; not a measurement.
{"series": "A molecule breaks one of a surface atom's bonds (the etchant: HF; the surface: Si(111), with one OH on each top Si atom; the site: 1; the bond: to *Si (a back bond); the atom's end groups: (OH); the atom's bonds to the solid: 3)", "what_changes": "the proton's relay", "about": "These values are gathered from the members' own records, and the series may have further members that aren't given here. A pair of members is compared in the methods that have both. The methods disagree on it if two put it in opposite orders, each by more than any stated margin, and it's otherwise too close to tell if one is within that margin. Signs are counted likewise. A percentage is null where the mean size is within the margin. Agreement between methods doesn't show that they're right.", "quantities": [{"quantity": "the barrier from the lowest earlier minimum on the surface to the saddle, in eV", "methods_and_checks": ["Plane-wave PAW DFT on slabs in VASP 6.6.1, with no zero-point terms. A learned potential proposed the structures, r²SCAN+rVV10 converged them, and any other method is a single point on those. Where 17 saddles from the same search were set against experiments, mostly for small molecules on silicon and metals, r²SCAN+rVV10's energy from the gas was off by 0.38 eV on average (70% of their mean size), and too low in 16. Against seven measured activation energies of eliminations from silanes, halodisilanes and germanes in the gas, r²SCAN+rVV10 with zero-point terms was off by 0.18 eV on average (8%), and missed our mark on the changes between like reactions (0.28 eV off, or about 100% of their mean size). On those molecules ωB97M-V (7%) and CCSD(T) (5%) met our marks. The highest step of one atom's removal didn't predict the measured activation energies of eight whole etches of Si and SiO₂, and missed our mark. Three of those, all by halogens or their atoms, had a stage for which no path to a stable product was found, and the other five were off by 0.8 eV on average (about 80%). These checks, and any counts of repeated searches, are from calculations in our DFT code, another code. The quickest 26 of 28 steps that were searched afresh in both codes had the same sort of outcome, though in one a search found only a part of the path. Their r²SCAN+rVV10 barriers and other energies differed by a mean 0.018 eV (under 2%), and by at most 0.05 eV but for two reaction energies (0.13 and 0.28 eV), whose searches probably found different products. The other 2 weren't compared. RPBE has no dispersion term, so can put a state that dispersion binds, as it does a large adsorbed molecule, far too high. The methods' agreement is therefore also counted without it. A value “on a cluster” is a hybrid's on the slab, corrected to the named method on a cluster that is cut from it, and so isn't independent of that hybrid's."], "members": [{"member": "HF", "note": "Its own record lists a doubt.", "r²SCAN+rVV10": 2.03, "CCSD(T) on a cluster": 2.42, "HSE06-D3(BJ)": 2.28, "rev-vdW-DF2": 1.99, "RPBE": 2.06, "ωB97M-V on a cluster": 2.32}, {"member": "H₂O", "note": "Its own record lists a doubt.", "r²SCAN+rVV10": 1.92, "CCSD(T) on a cluster": 2.24, "HSE06-D3(BJ)": 2.18, "rev-vdW-DF2": 1.91, "RPBE": 2.27, "ωB97M-V on a cluster": 2.08}, {"member": "none", "note": "Its own record lists a doubt.", "r²SCAN+rVV10": 1.77, "CCSD(T) on a cluster": 2.13, "HSE06-D3(BJ)": 1.99, "rev-vdW-DF2": 1.69, "RPBE": 1.86, "ωB97M-V on a cluster": 2.03}], "agreement": {"margin": 0.03, "all methods but CCSD(T) on a cluster and RPBE and ωB97M-V on a cluster": {"on_each_member's_sign": {"agree": 3, "disagree": 0}, "on_each_pair's_order": {"agree": 3, "disagree": 0}}, "all methods": {"on_each_member's_sign": {"agree": 3, "disagree": 0}, "on_each_pair's_order": {"agree": 2, "disagree": 1}}, "HSE06-D3(BJ) against r²SCAN+rVV10": {"on_each_member's_sign": {"agree": 3, "disagree": 0}, "on_each_pair's_order": {"agree": 3, "disagree": 0}, "mean_difference": 0.243, "mean_absolute_difference_as_percent_of_the_mean_size": 12.8, "mean_absolute_difference_in_changes_between_members_as_percent_of_their_mean_size": 15.4}, "rev-vdW-DF2 against r²SCAN+rVV10": {"on_each_member's_sign": {"agree": 3, "disagree": 0}, "on_each_pair's_order": {"agree": 3, "disagree": 0}, "mean_difference": -0.0433, "mean_absolute_difference_as_percent_of_the_mean_size": 2.3, "mean_absolute_difference_in_changes_between_members_as_percent_of_their_mean_size": 26.9}, "CCSD(T) on a cluster against r²SCAN+rVV10": {"on_each_member's_sign": {"agree": 3, "disagree": 0}, "on_each_pair's_order": {"agree": 3, "disagree": 0}, "mean_difference": 0.357, "mean_absolute_difference_as_percent_of_the_mean_size": 18.7, "mean_absolute_difference_in_changes_between_members_as_percent_of_their_mean_size": 26.9}, "RPBE against r²SCAN+rVV10": {"on_each_member's_sign": {"agree": 3, "disagree": 0}, "on_each_pair's_order": {"agree": 2, "disagree": 1}, "mean_difference": 0.157, "mean_absolute_difference_as_percent_of_the_mean_size": 8.2, "mean_absolute_difference_in_changes_between_members_as_percent_of_their_mean_size": 123.1}, "ωB97M-V on a cluster against r²SCAN+rVV10": {"on_each_member's_sign": {"agree": 3, "disagree": 0}, "on_each_pair's_order": {"agree": 3, "disagree": 0}, "mean_difference": 0.237, "mean_absolute_difference_as_percent_of_the_mean_size": 12.4, "mean_absolute_difference_in_changes_between_members_as_percent_of_their_mean_size": 50.0}}}, {"quantity": "the largest rise on the whole way from the reactants to the products, any desorption included, in eV", "methods_and_checks": ["Plane-wave PAW DFT on slabs in VASP 6.6.1, with no zero-point terms. A learned potential proposed the structures, r²SCAN+rVV10 converged them, and any other method is a single point on those. Where 17 saddles from the same search were set against experiments, mostly for small molecules on silicon and metals, r²SCAN+rVV10's energy from the gas was off by 0.38 eV on average (70% of their mean size), and too low in 16. Against seven measured activation energies of eliminations from silanes, halodisilanes and germanes in the gas, r²SCAN+rVV10 with zero-point terms was off by 0.18 eV on average (8%), and missed our mark on the changes between like reactions (0.28 eV off, or about 100% of their mean size). On those molecules ωB97M-V (7%) and CCSD(T) (5%) met our marks. The highest step of one atom's removal didn't predict the measured activation energies of eight whole etches of Si and SiO₂, and missed our mark. Three of those, all by halogens or their atoms, had a stage for which no path to a stable product was found, and the other five were off by 0.8 eV on average (about 80%). These checks, and any counts of repeated searches, are from calculations in our DFT code, another code. The quickest 26 of 28 steps that were searched afresh in both codes had the same sort of outcome, though in one a search found only a part of the path. Their r²SCAN+rVV10 barriers and other energies differed by a mean 0.018 eV (under 2%), and by at most 0.05 eV but for two reaction energies (0.13 and 0.28 eV), whose searches probably found different products. The other 2 weren't compared. RPBE has no dispersion term, so can put a state that dispersion binds, as it does a large adsorbed molecule, far too high. The methods' agreement is therefore also counted without it. A value “on a cluster” is a hybrid's on the slab, corrected to the named method on a cluster that is cut from it, and so isn't independent of that hybrid's."], "members": [{"member": "HF", "note": "Its own record lists a doubt.", "r²SCAN+rVV10": 2.03, "CCSD(T) on a cluster": 2.42, "HSE06-D3(BJ)": 2.28, "rev-vdW-DF2": 1.99, "RPBE": 2.06, "ωB97M-V on a cluster": 2.32}, {"member": "H₂O", "note": "Its own record lists a doubt.", "r²SCAN+rVV10": 1.92, "CCSD(T) on a cluster": 2.24, "HSE06-D3(BJ)": 2.18, "rev-vdW-DF2": 1.91, "RPBE": 2.27, "ωB97M-V on a cluster": 2.08}, {"member": "none", "note": "Its own record lists a doubt.", "r²SCAN+rVV10": 1.77, "CCSD(T) on a cluster": 2.13, "HSE06-D3(BJ)": 1.99, "rev-vdW-DF2": 1.69, "RPBE": 1.86, "ωB97M-V on a cluster": 2.03}], "agreement": {"margin": 0.03, "all methods but CCSD(T) on a cluster and RPBE and ωB97M-V on a cluster": {"on_each_member's_sign": {"agree": 3, "disagree": 0}, "on_each_pair's_order": {"agree": 3, "disagree": 0}}, "all methods": {"on_each_member's_sign": {"agree": 3, "disagree": 0}, "on_each_pair's_order": {"agree": 2, "disagree": 1}}, "HSE06-D3(BJ) against r²SCAN+rVV10": {"on_each_member's_sign": {"agree": 3, "disagree": 0}, "on_each_pair's_order": {"agree": 3, "disagree": 0}, "mean_difference": 0.243, "mean_absolute_difference_as_percent_of_the_mean_size": 12.8, "mean_absolute_difference_in_changes_between_members_as_percent_of_their_mean_size": 15.4}, "rev-vdW-DF2 against r²SCAN+rVV10": {"on_each_member's_sign": {"agree": 3, "disagree": 0}, "on_each_pair's_order": {"agree": 3, "disagree": 0}, "mean_difference": -0.0433, "mean_absolute_difference_as_percent_of_the_mean_size": 2.3, "mean_absolute_difference_in_changes_between_members_as_percent_of_their_mean_size": 26.9}, "CCSD(T) on a cluster against r²SCAN+rVV10": {"on_each_member's_sign": {"agree": 3, "disagree": 0}, "on_each_pair's_order": {"agree": 3, "disagree": 0}, "mean_difference": 0.357, "mean_absolute_difference_as_percent_of_the_mean_size": 18.7, "mean_absolute_difference_in_changes_between_members_as_percent_of_their_mean_size": 26.9}, "RPBE against r²SCAN+rVV10": {"on_each_member's_sign": {"agree": 3, "disagree": 0}, "on_each_pair's_order": {"agree": 2, "disagree": 1}, "mean_difference": 0.157, "mean_absolute_difference_as_percent_of_the_mean_size": 8.2, "mean_absolute_difference_in_changes_between_members_as_percent_of_their_mean_size": 123.1}, "ωB97M-V on a cluster against r²SCAN+rVV10": {"on_each_member's_sign": {"agree": 3, "disagree": 0}, "on_each_pair's_order": {"agree": 3, "disagree": 0}, "mean_difference": 0.237, "mean_absolute_difference_as_percent_of_the_mean_size": 12.4, "mean_absolute_difference_in_changes_between_members_as_percent_of_their_mean_size": 50.0}}}, {"quantity": "the saddle's energy from the gas, in eV", "methods_and_checks": ["Plane-wave PAW DFT on slabs in VASP 6.6.1, with no zero-point terms. A learned potential proposed the structures, r²SCAN+rVV10 converged them, and any other method is a single point on those. Where 17 saddles from the same search were set against experiments, mostly for small molecules on silicon and metals, r²SCAN+rVV10's energy from the gas was off by 0.38 eV on average (70% of their mean size), and too low in 16. Against seven measured activation energies of eliminations from silanes, halodisilanes and germanes in the gas, r²SCAN+rVV10 with zero-point terms was off by 0.18 eV on average (8%), and missed our mark on the changes between like reactions (0.28 eV off, or about 100% of their mean size). On those molecules ωB97M-V (7%) and CCSD(T) (5%) met our marks. The highest step of one atom's removal didn't predict the measured activation energies of eight whole etches of Si and SiO₂, and missed our mark. Three of those, all by halogens or their atoms, had a stage for which no path to a stable product was found, and the other five were off by 0.8 eV on average (about 80%). These checks, and any counts of repeated searches, are from calculations in our DFT code, another code. The quickest 26 of 28 steps that were searched afresh in both codes had the same sort of outcome, though in one a search found only a part of the path. Their r²SCAN+rVV10 barriers and other energies differed by a mean 0.018 eV (under 2%), and by at most 0.05 eV but for two reaction energies (0.13 and 0.28 eV), whose searches probably found different products. The other 2 weren't compared. RPBE has no dispersion term, so can put a state that dispersion binds, as it does a large adsorbed molecule, far too high. The methods' agreement is therefore also counted without it. A value “on a cluster” is a hybrid's on the slab, corrected to the named method on a cluster that is cut from it, and so isn't independent of that hybrid's."], "members": [{"member": "HF", "note": "Its own record lists a doubt.", "r²SCAN+rVV10": 0.34, "CCSD(T) on a cluster": 1.01, "HSE06-D3(BJ)": 0.76, "rev-vdW-DF2": 0.37, "RPBE": 1.23, "ωB97M-V on a cluster": 0.83}, {"member": "H₂O", "note": "Its own record lists a doubt.", "r²SCAN+rVV10": 0.13, "CCSD(T) on a cluster": 0.78, "HSE06-D3(BJ)": 0.55, "rev-vdW-DF2": 0.2, "RPBE": 1.45, "ωB97M-V on a cluster": 0.57}, {"member": "none", "note": "Its own record lists a doubt.", "r²SCAN+rVV10": 0.95, "CCSD(T) on a cluster": 1.46, "HSE06-D3(BJ)": 1.25, "rev-vdW-DF2": 0.91, "RPBE": 1.46, "ωB97M-V on a cluster": 1.32}], "agreement": {"margin": 0.03, "all methods but CCSD(T) on a cluster and RPBE and ωB97M-V on a cluster": {"on_each_member's_sign": {"agree": 3, "disagree": 0}, "on_each_pair's_order": {"agree": 3, "disagree": 0}}, "all methods": {"on_each_member's_sign": {"agree": 3, "disagree": 0}, "on_each_pair's_order": {"agree": 1, "disagree": 1, "too_close_to_tell": 1}}, "HSE06-D3(BJ) against r²SCAN+rVV10": {"on_each_member's_sign": {"agree": 3, "disagree": 0}, "on_each_pair's_order": {"agree": 3, "disagree": 0}, "mean_difference": 0.38, "mean_absolute_difference_as_percent_of_the_mean_size": 80.3, "mean_absolute_difference_in_changes_between_members_as_percent_of_their_mean_size": 14.6}, "rev-vdW-DF2 against r²SCAN+rVV10": {"on_each_member's_sign": {"agree": 3, "disagree": 0}, "on_each_pair's_order": {"agree": 3, "disagree": 0}, "mean_difference": 0.02, "mean_absolute_difference_as_percent_of_the_mean_size": 9.9, "mean_absolute_difference_in_changes_between_members_as_percent_of_their_mean_size": 13.4}, "CCSD(T) on a cluster against r²SCAN+rVV10": {"on_each_member's_sign": {"agree": 3, "disagree": 0}, "on_each_pair's_order": {"agree": 3, "disagree": 0}, "mean_difference": 0.61, "mean_absolute_difference_as_percent_of_the_mean_size": 128.9, "mean_absolute_difference_in_changes_between_members_as_percent_of_their_mean_size": 19.5}, "RPBE against r²SCAN+rVV10": {"on_each_member's_sign": {"agree": 3, "disagree": 0}, "on_each_pair's_order": {"agree": 1, "disagree": 1, "too_close_to_tell": 1}, "mean_difference": 0.907, "mean_absolute_difference_as_percent_of_the_mean_size": 191.5, "mean_absolute_difference_in_changes_between_members_as_percent_of_their_mean_size": 98.8}, "ωB97M-V on a cluster against r²SCAN+rVV10": {"on_each_member's_sign": {"agree": 3, "disagree": 0}, "on_each_pair's_order": {"agree": 3, "disagree": 0}, "mean_difference": 0.433, "mean_absolute_difference_as_percent_of_the_mean_size": 91.5, "mean_absolute_difference_in_changes_between_members_as_percent_of_their_mean_size": 14.6}}}, {"quantity": "the adsorption energy, in eV", "methods_and_checks": ["Plane-wave PAW DFT on slabs in VASP 6.6.1, with no zero-point terms. A learned potential proposed the structures, r²SCAN+rVV10 converged them, and any other method is a single point on those. Where 17 saddles from the same search were set against experiments, mostly for small molecules on silicon and metals, r²SCAN+rVV10's energy from the gas was off by 0.38 eV on average (70% of their mean size), and too low in 16. Against seven measured activation energies of eliminations from silanes, halodisilanes and germanes in the gas, r²SCAN+rVV10 with zero-point terms was off by 0.18 eV on average (8%), and missed our mark on the changes between like reactions (0.28 eV off, or about 100% of their mean size). On those molecules ωB97M-V (7%) and CCSD(T) (5%) met our marks. The highest step of one atom's removal didn't predict the measured activation energies of eight whole etches of Si and SiO₂, and missed our mark. Three of those, all by halogens or their atoms, had a stage for which no path to a stable product was found, and the other five were off by 0.8 eV on average (about 80%). These checks, and any counts of repeated searches, are from calculations in our DFT code, another code. The quickest 26 of 28 steps that were searched afresh in both codes had the same sort of outcome, though in one a search found only a part of the path. Their r²SCAN+rVV10 barriers and other energies differed by a mean 0.018 eV (under 2%), and by at most 0.05 eV but for two reaction energies (0.13 and 0.28 eV), whose searches probably found different products. The other 2 weren't compared. RPBE has no dispersion term, so can put a state that dispersion binds, as it does a large adsorbed molecule, far too high. The methods' agreement is therefore also counted without it. A value “on a cluster” is a hybrid's on the slab, corrected to the named method on a cluster that is cut from it, and so isn't independent of that hybrid's."], "members": [{"member": "HF", "note": "Its own record lists a doubt.", "r²SCAN+rVV10": -1.69, "CCSD(T) on a cluster": -1.41, "HSE06-D3(BJ)": -1.52, "rev-vdW-DF2": -1.61, "RPBE": -0.83, "ωB97M-V on a cluster": -1.49}, {"member": "H₂O", "note": "Its own record lists a doubt.", "r²SCAN+rVV10": -1.79, "CCSD(T) on a cluster": -1.46, "HSE06-D3(BJ)": -1.64, "rev-vdW-DF2": -1.71, "RPBE": -0.82, "ωB97M-V on a cluster": -1.51}, {"member": "none", "note": "Its own record lists a doubt.", "r²SCAN+rVV10": -0.82, "CCSD(T) on a cluster": -0.67, "HSE06-D3(BJ)": -0.74, "rev-vdW-DF2": -0.78, "RPBE": -0.4, "ωB97M-V on a cluster": -0.71}], "agreement": {"margin": 0.03, "all methods but CCSD(T) on a cluster and RPBE and ωB97M-V on a cluster": {"on_each_member's_sign": {"agree": 3, "disagree": 0}, "on_each_pair's_order": {"agree": 3, "disagree": 0}}, "all methods": {"on_each_member's_sign": {"agree": 3, "disagree": 0}, "on_each_pair's_order": {"agree": 2, "disagree": 0, "too_close_to_tell": 1}}, "HSE06-D3(BJ) against r²SCAN+rVV10": {"on_each_member's_sign": {"agree": 3, "disagree": 0}, "on_each_pair's_order": {"agree": 3, "disagree": 0}, "mean_difference": 0.133, "mean_absolute_difference_as_percent_of_the_mean_size": 9.3, "mean_absolute_difference_in_changes_between_members_as_percent_of_their_mean_size": 9.3}, "rev-vdW-DF2 against r²SCAN+rVV10": {"on_each_member's_sign": {"agree": 3, "disagree": 0}, "on_each_pair's_order": {"agree": 3, "disagree": 0}, "mean_difference": 0.0667, "mean_absolute_difference_as_percent_of_the_mean_size": 4.7, "mean_absolute_difference_in_changes_between_members_as_percent_of_their_mean_size": 4.1}, "CCSD(T) on a cluster against r²SCAN+rVV10": {"on_each_member's_sign": {"agree": 3, "disagree": 0}, "on_each_pair's_order": {"agree": 3, "disagree": 0}, "mean_difference": 0.253, "mean_absolute_difference_as_percent_of_the_mean_size": 17.7, "mean_absolute_difference_in_changes_between_members_as_percent_of_their_mean_size": 18.6}, "RPBE against r²SCAN+rVV10": {"on_each_member's_sign": {"agree": 3, "disagree": 0}, "on_each_pair's_order": {"agree": 2, "disagree": 0, "too_close_to_tell": 1}, "mean_difference": 0.75, "mean_absolute_difference_as_percent_of_the_mean_size": 52.3, "mean_absolute_difference_in_changes_between_members_as_percent_of_their_mean_size": 56.7}, "ωB97M-V on a cluster against r²SCAN+rVV10": {"on_each_member's_sign": {"agree": 3, "disagree": 0}, "on_each_pair's_order": {"agree": 2, "disagree": 0, "too_close_to_tell": 1}, "mean_difference": 0.197, "mean_absolute_difference_as_percent_of_the_mean_size": 13.7, "mean_absolute_difference_in_changes_between_members_as_percent_of_their_mean_size": 17.5}}}, {"quantity": "the reaction energy, in eV", "methods_and_checks": ["Plane-wave PAW DFT on slabs in VASP 6.6.1, with no zero-point terms. A learned potential proposed the structures, r²SCAN+rVV10 converged them, and any other method is a single point on those. Where 17 saddles from the same search were set against experiments, mostly for small molecules on silicon and metals, r²SCAN+rVV10's energy from the gas was off by 0.38 eV on average (70% of their mean size), and too low in 16. Against seven measured activation energies of eliminations from silanes, halodisilanes and germanes in the gas, r²SCAN+rVV10 with zero-point terms was off by 0.18 eV on average (8%), and missed our mark on the changes between like reactions (0.28 eV off, or about 100% of their mean size). On those molecules ωB97M-V (7%) and CCSD(T) (5%) met our marks. The highest step of one atom's removal didn't predict the measured activation energies of eight whole etches of Si and SiO₂, and missed our mark. Three of those, all by halogens or their atoms, had a stage for which no path to a stable product was found, and the other five were off by 0.8 eV on average (about 80%). These checks, and any counts of repeated searches, are from calculations in our DFT code, another code. The quickest 26 of 28 steps that were searched afresh in both codes had the same sort of outcome, though in one a search found only a part of the path. Their r²SCAN+rVV10 barriers and other energies differed by a mean 0.018 eV (under 2%), and by at most 0.05 eV but for two reaction energies (0.13 and 0.28 eV), whose searches probably found different products. The other 2 weren't compared. RPBE has no dispersion term, so can put a state that dispersion binds, as it does a large adsorbed molecule, far too high. The methods' agreement is therefore also counted without it. A value “on a cluster” is a hybrid's on the slab, corrected to the named method on a cluster that is cut from it, and so isn't independent of that hybrid's. A relay comes back unchanged, so it can't change this energy. Any differences here only show which forms of the surface and the product each case's search found."], "members": [{"member": "HF", "note": "Its own record lists a doubt. It's to the lowest product found, which is at another bond or site than the path. The path's own is -0.66 eV in r²SCAN+rVV10.", "r²SCAN+rVV10": -0.85, "HSE06-D3(BJ)": -0.61, "rev-vdW-DF2": -0.71, "RPBE": -0.11}, {"member": "H₂O", "note": "Its own record lists a doubt.", "r²SCAN+rVV10": -0.85, "CCSD(T) on a cluster": -0.73, "HSE06-D3(BJ)": -0.6, "rev-vdW-DF2": -0.71, "RPBE": -0.11, "ωB97M-V on a cluster": -0.84}, {"member": "none", "note": "Its own record lists a doubt.", "r²SCAN+rVV10": -0.82, "CCSD(T) on a cluster": -0.68, "HSE06-D3(BJ)": -0.57, "rev-vdW-DF2": -0.68, "RPBE": -0.08, "ωB97M-V on a cluster": -0.81}], "agreement": {"margin": 0.03, "all methods but RPBE and CCSD(T) on a cluster and ωB97M-V on a cluster": {"on_each_member's_sign": {"agree": 3, "disagree": 0}, "on_each_pair's_order": {"agree": 0, "disagree": 0, "too_close_to_tell": 3}}, "all methods": {"on_each_member's_sign": {"agree": 3, "disagree": 0}, "on_each_pair's_order": {"agree": 0, "disagree": 0, "too_close_to_tell": 3}}, "HSE06-D3(BJ) against r²SCAN+rVV10": {"on_each_member's_sign": {"agree": 3, "disagree": 0}, "on_each_pair's_order": {"agree": 0, "disagree": 0, "too_close_to_tell": 3}, "mean_difference": 0.247, "mean_absolute_difference_as_percent_of_the_mean_size": 29.4, "mean_absolute_difference_in_changes_between_members_as_percent_of_their_mean_size": null}, "rev-vdW-DF2 against r²SCAN+rVV10": {"on_each_member's_sign": {"agree": 3, "disagree": 0}, "on_each_pair's_order": {"agree": 0, "disagree": 0, "too_close_to_tell": 3}, "mean_difference": 0.14, "mean_absolute_difference_as_percent_of_the_mean_size": 16.7, "mean_absolute_difference_in_changes_between_members_as_percent_of_their_mean_size": null}, "RPBE against r²SCAN+rVV10": {"on_each_member's_sign": {"agree": 3, "disagree": 0}, "on_each_pair's_order": {"agree": 0, "disagree": 0, "too_close_to_tell": 3}, "mean_difference": 0.74, "mean_absolute_difference_as_percent_of_the_mean_size": 88.1, "mean_absolute_difference_in_changes_between_members_as_percent_of_their_mean_size": null}, "CCSD(T) on a cluster against r²SCAN+rVV10": {"on_each_member's_sign": {"agree": 2, "disagree": 0}, "on_each_pair's_order": {"agree": 0, "disagree": 0, "too_close_to_tell": 1}, "mean_difference": 0.13, "mean_absolute_difference_as_percent_of_the_mean_size": 15.6, "mean_absolute_difference_in_changes_between_members_as_percent_of_their_mean_size": 66.7}, "ωB97M-V on a cluster against r²SCAN+rVV10": {"on_each_member's_sign": {"agree": 2, "disagree": 0}, "on_each_pair's_order": {"agree": 0, "disagree": 0, "too_close_to_tell": 1}, "mean_difference": 0.01, "mean_absolute_difference_as_percent_of_the_mean_size": 1.2, "mean_absolute_difference_in_changes_between_members_as_percent_of_their_mean_size": 0.0}}}]}